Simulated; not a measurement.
{"material": "Mo2RuB2", "space_group": "Pnnm (58)", "method": "Plane-wave PAW DFT in our DFT code, on a perfect, fully ordered crystal, which may really be disordered, or stable only at another pressure or temperature. The main method, r²SCAN, relaxed it at 0 K within its space group, and searched its primitive cell for a lower electronic or magnetic state. Its Fermi surface is in r²SCAN, PBEsol, LAK (the meta-GGA of Lebeda, Aschebrock and Kümmel), HSE06 and r²SCAN with spin–orbit coupling, all from that structure and any moments, with no further search. Spin–orbit coupling is left out unless it's named. The interpolated bands were cut into sheets at a row of energies, for a thermal mean at 295 K, and Chambers's formula was summed over the electrons' semiclassical orbits on them, without magnetic breakdown. Except in any section on phonons, the scattering isn't calculated. Every state is assumed to have either the same mean free path λ or the same relaxation time, whose size then cancels from the weak-field Hall coefficient. In r²SCAN, PBEsol, LAK, HSE06 and r²SCAN with spin–orbit coupling the sheets are the program's coarser ones, since the run with the usual ones failed. The Hall tensors for assumed scattering in r²SCAN, PBEsol, LAK, HSE06 and r²SCAN with spin–orbit coupling, at 295 K, and any bands' parts of them, come instead from further runs, in which our own code summed the weak-field limit of Chambers's formula over the sheets' triangles, with no orbits. Those sheets were cut at the usual accuracy.", "definitions": "The Hall tensor R is that of E = (R B) × J, and is negative for electrons. Its mean is a third of its trace. The Hall density is 1/|eR|, from that mean, and counts the carriers only for a single round pocket. ρλ is the resistivity times an equal path, and its mean is that of the mean conductivity. The Hall mobility is the size of the mean R over the mean resistivity, so in an anisotropic metal it mixes directions. It's left out where the anisotropy is extreme, or puts it above the mobility for every choice of axes. The ballistic conductance is per area of the named plane. x lies along a, y in the plane of a and b, and z at right angles to both.", "tests": "Our tests, as shares of a Hall tensor's largest component (or of 0.5e-10 m³/C, if that is more), for assumed scattering: in the main method, finer meshes and sheets moved about 4,000 metals' tensors at 0 K by a median 0.3%, about one in 100 by over 10%, and the worst by 56%. Our own sum over the triangles stands in for the orbits where the usual sheets failed, where ρλ differs over tenfold between directions, or where the tensors at 0 and 295 K lie very far apart. In PBEsol, VASP with BoltzTraP2 repeated 131 cells of up to 8 atoms within a median 2.5% for equal paths and 5% for equal times, though a tenth were over about 20% off, and the worst 73%. The finer settings moved the mean transverse magnetoresistance at 100 T nm by a median 0.3% of itself and up to 20%, where it's over 0.001%. HSE06's k-mesh is twice as coarse as the others', and neither it nor the phonons' meshes were tested.", "lab_check": "Our Hall coefficients missed their lab check, which was fixed beforehand for equal paths. In 15 nonmagnetic compounds at room temperature, two of them silicides and none an aluminide, the main method's differed from the measured ones by a median 59%, with one sign wrong, and 5 of 14 elements' signs were wrong too. For equal times the compounds' differed by 57%, with no sign wrong. With the phonons' own scattering they differed by 39%, with no sign wrong, in the 14 that gave a value. Most of the measurements are of films or were read off figures, and three doubtful ones were left out. Other studies of three of our worst misses, which we looked for only afterwards, differ from those used by up to tenfold and lie nearer to ours, so these figures may overstate our errors up to twofold.", "series": ["Crystals in Pnnm with 4+4 B, 4+4 Mo and 4 X in the primitive cell: Hall coefficients"], "doubts": ["Some of these results are doubtful; see the notes after them."], "with_the_phonons'_scattering": "Its phonons weren't calculated, so its stability is unchecked too.", "Hall_coefficient_at_295_K_for_assumed_scattering_1e-10_m3_C": {"r²SCAN": {"equal_mean_free_paths": {"field along a": -1.86, "field along b": 1.52, "field along c": 0.801, "mean": 0.154}, "equal_relaxation_times": {"field along a": -2.54, "field along b": 0.691, "field along c": 0.496, "mean": -0.452}}, "PBEsol": {"equal_mean_free_paths": {"field along a": -1.83, "field along b": 1.7, "field along c": 0.729, "mean": 0.199}, "equal_relaxation_times": {"field along a": -2.47, "field along b": 1.07, "field along c": 0.598, "mean": -0.267}}, "LAK": {"equal_mean_free_paths": {"field along a": -1.63, "field along b": 0.772, "field along c": 0.856, "mean": 0.001}, "equal_relaxation_times": {"field along a": -2.33, "field along b": -0.14, "field along c": 0.427, "mean": -0.683}}, "HSE06": {"equal_mean_free_paths": {"field along a": -1.93, "field along b": -0.223, "field along c": 0.439, "mean": -0.569}, "equal_relaxation_times": {"field along a": -2.27, "field along b": -0.914, "field along c": -0.163, "mean": -1.12}}, "r²SCAN with spin–orbit coupling": {"equal_mean_free_paths": {"field along a": -1.88, "field along b": 1.35, "field along c": 0.797, "mean": 0.087}, "equal_relaxation_times": {"field along a": -2.47, "field along b": 0.474, "field along c": 0.788, "mean": -0.402}}}, "its_mean_for_equal_paths": {"sign": "The methods disagree on its sign.", "range_across_methods_1e-10_m3_C": 0.768, "as_percent_of_their_mean_size": 380.0, "equal_times_give_the_opposite_sign_in": ["r²SCAN", "PBEsol", "r²SCAN with spin–orbit coupling"]}, "from_that_mean": {"HSE06": {"sign": "as of electrons", "Hall_density_1e22_per_cm3": 11.0, "Hall_density_per_atom": 1.21, "Hall_mobility_for_each_nm_of_path_cm2_V_s": 0.462}}, "by_band_in_r²SCAN_for_equal_paths": {"about": "The bands near the Fermi level, upwards in energy, but for those with next to no part. Two that a screw axis sticks together on a face of the zone count as one.", "bands": [{"percent_of_the_conductivity": 19.9, "part_of_the_mean_Hall_coefficient_1e-10_m3_C": 0.605}, {"percent_of_the_conductivity": 24.0, "part_of_the_mean_Hall_coefficient_1e-10_m3_C": 0.125}, {"percent_of_the_conductivity": 39.7, "part_of_the_mean_Hall_coefficient_1e-10_m3_C": 1.61}, {"percent_of_the_conductivity": 16.5, "part_of_the_mean_Hall_coefficient_1e-10_m3_C": -2.19}]}, "magnetoresistance": {"about": "The rise of the resistivity in a field, in % and to no finer than 0.001, for equal paths. It depends only on the field times the path. A mean is over fields and currents along x, y and z. These values have no lab check.", "transverse_mean": {"r²SCAN": {"100 T nm": 3.9, "1000 T nm": 76.0}, "PBEsol": {"100 T nm": 3.9, "1000 T nm": 75.0}, "LAK": {"100 T nm": 3.9, "1000 T nm": 74.0}, "HSE06": {"100 T nm": 3.4, "1000 T nm": 64.0}, "r²SCAN with spin–orbit coupling": {"100 T nm": 4.9, "1000 T nm": 100.0}}, "longitudinal_mean": {"r²SCAN": {"100 T nm": 2.1, "1000 T nm": 29.0}, "PBEsol": {"100 T nm": 2.0, "1000 T nm": 29.0}, "LAK": {"100 T nm": 2.2, "1000 T nm": 30.0}, "HSE06": {"100 T nm": 2.0, "1000 T nm": 27.0}, "r²SCAN with spin–orbit coupling": {"100 T nm": 1.7, "1000 T nm": 23.0}}, "in_r²SCAN_at_100_T_nm": {"field along x": {"current along x": 3.5, "current along y": 7.3, "current along z": 2.7}, "field along y": {"current along x": 5.6, "current along y": 2.0, "current along z": 1.7}, "field along z": {"current along x": 3.2, "current along y": 2.8, "current along z": 0.74}}}, "Fermi_surface": {"r²SCAN": {"rho_lambda_1e-16_ohm_m2": {"along a": 20.8, "along b": 11.6, "along c": 8.95, "mean": 12.2}, "mean_speed_1e5_m_s": 3.21, "ballistic_conductance_1e15_S_m2": {"(001)": 0.763, "(100)": 0.447, "(010)": 0.627, "(110)": 0.536, "(101)": 0.715, "(011)": 0.747, "(111)": 0.706}}, "PBEsol": {"rho_lambda_1e-16_ohm_m2": {"along a": 20.6, "along b": 12.0, "along c": 9.15, "mean": 12.4}, "mean_speed_1e5_m_s": 3.1, "ballistic_conductance_1e15_S_m2": {"(001)": 0.742, "(100)": 0.444, "(010)": 0.609, "(110)": 0.527, "(101)": 0.698, "(011)": 0.73, "(111)": 0.691}}, "LAK": {"rho_lambda_1e-16_ohm_m2": {"along a": 20.4, "along b": 11.1, "along c": 8.75, "mean": 11.8}, "mean_speed_1e5_m_s": 3.25, "ballistic_conductance_1e15_S_m2": {"(001)": 0.787, "(100)": 0.459, "(010)": 0.658, "(110)": 0.554, "(101)": 0.736, "(011)": 0.77, "(111)": 0.727}}, "HSE06": {"rho_lambda_1e-16_ohm_m2": {"along a": 22.0, "along b": 11.9, "along c": 8.79, "mean": 12.3}, "mean_speed_1e5_m_s": 3.94, "ballistic_conductance_1e15_S_m2": {"(001)": 0.776, "(100)": 0.432, "(010)": 0.621, "(110)": 0.526, "(101)": 0.723, "(011)": 0.756, "(111)": 0.712}}, "r²SCAN with spin–orbit coupling": {"rho_lambda_1e-16_ohm_m2": {"along a": 22.4, "along b": 12.8, "along c": 9.0, "mean": 12.8}, "mean_speed_1e5_m_s": 3.09, "ballistic_conductance_1e15_S_m2": {"(001)": 0.745, "(100)": 0.417, "(010)": 0.577, "(110)": 0.498, "(101)": 0.697, "(011)": 0.728, "(111)": 0.687}}}, "at_0_K": {"Hall_coefficient_1e-10_m3_C": {"r²SCAN": {"equal_mean_free_paths": {"field along a": -2.11, "field along b": 2.86, "field along c": 1.95, "mean": 0.9}, "equal_relaxation_times": {"field along a": -2.37, "field along b": 1.66, "field along c": 0.566, "mean": -0.045}}}, "largest_change_of_a_component_with_finer_meshes_and_sheets_in_r²SCAN": {"equal_mean_free_paths": {"1e-10_m3_C": 0.008, "percent_of_the_largest_component": 0.3}, "equal_relaxation_times": {"1e-10_m3_C": 0.007, "percent_of_the_largest_component": 0.3}}}, "copper_calculated_likewise": {"Hall_coefficient_at_295_K_1e-10_m3_C": {"with_the_phonons'_scattering": {"r²SCAN": -0.399, "PBEsol": -0.389, "RPBE": -0.477}, "equal_mean_free_paths": {"r²SCAN": -0.357, "PBEsol": -0.358, "LAK": -0.35, "HSE06": -0.375}, "equal_relaxation_times": {"r²SCAN": -0.452, "PBEsol": -0.453, "LAK": -0.444, "HSE06": -0.472}}, "transverse_magnetoresistance_at_100_T_nm_percent": {"r²SCAN": 0.027, "PBEsol": 0.027, "LAK": 0.027, "HSE06": 0.028}}, "structure_in_r²SCAN": {"conventional_cell": {"lengths_A": [7.4746, 9.5756, 3.0777], "angles_deg": [90.0, 90.0, 90.0]}, "primitive_vectors_A": [[7.4746, 0.0, 0.0], [0.0, 9.5756, 0.0], [0.0, 0.0, 3.0777]], "fractional_sites": [["Mo", 0.0776, 0.1388, 0.0], ["Mo", 0.9224, 0.8612, 0.0], ["Mo", 0.4224, 0.6388, 0.5], ["Mo", 0.5776, 0.3612, 0.5], ["Mo", 0.3077, 0.8693, 0.0], ["Mo", 0.6923, 0.1307, 0.0], ["Mo", 0.1923, 0.3693, 0.5], ["Mo", 0.8077, 0.6307, 0.5], ["Ru", 0.1188, 0.6069, 0.0], ["Ru", 0.8812, 0.3931, 0.0], ["Ru", 0.3812, 0.1069, 0.5], ["Ru", 0.6188, 0.8931, 0.5], ["B", 0.3788, 0.2663, 0.0], ["B", 0.6212, 0.7337, 0.0], ["B", 0.1212, 0.7663, 0.5], ["B", 0.8788, 0.2337, 0.5], ["B", 0.3857, 0.4599, 0.0], ["B", 0.6143, 0.5401, 0.0], ["B", 0.1143, 0.9599, 0.5], ["B", 0.8857, 0.0401, 0.5]]}, "notes_on_the_results": {"doubts": ["In HSE06 the program warned of a possible lower state, with a gap or unpaired spins, though true metals can get that warning too. None was searched for.", "The mean Hall coefficient's sign depends on the scattering: r²SCAN's for equal paths is the opposite of that for equal times, and so may be wrong.", "In r²SCAN its bands' parts of the mean Hall coefficient for equal paths nearly cancel, so unequal scattering could change even its sign.", "In r²SCAN its ρλ differs 2.3-fold between directions, so a polycrystal's Hall coefficient can lie far from this mean."]}, "run_times": ["r²SCAN relaxation of the crystal, with a search for lower electronic states, in our DFT code (20 atoms): 356 s on 32 vCPUs (Intel Xeon).", "r²SCAN Fermi sheets at 295 K, with their orbits in a magnetic field, in our DFT code, in which at least one calculation stopped for want of memory: 155 s on 16 vCPUs (AMD EPYC).", "r²SCAN Fermi sheets at 295 K, with their orbits in a magnetic field, in our DFT code (20 atoms): 92 s on 16 vCPUs (AMD EPYC).", "r²SCAN Fermi sheets at 0 K, with their orbits in a magnetic field, in our DFT code, 2 runs (20 atoms): 47 to 145 s each on 16 vCPUs (AMD EPYC 9R45, Intel Xeon).", "PBEsol Fermi sheets at 295 K, with their orbits in a magnetic field, in our DFT code, in which at least one calculation stopped for want of memory: 266 s on 16 vCPUs (AMD EPYC).", "PBEsol Fermi sheets at 295 K, with their orbits in a magnetic field, in our DFT code (20 atoms): 120 s on 16 vCPUs (Intel Xeon).", "LAK Fermi sheets at 295 K, with their orbits in a magnetic field, in our DFT code, in which at least one calculation stopped for want of memory: 271 s on 16 vCPUs (Intel Xeon).", "LAK Fermi sheets at 295 K, with their orbits in a magnetic field, in our DFT code (20 atoms): 146 s on 16 vCPUs (Intel Xeon).", "HSE06 Fermi sheets at 295 K, with their orbits in a magnetic field, in our DFT code, in which at least one calculation stopped for want of memory: 292 s on 16 vCPUs (AMD EPYC).", "HSE06 Fermi sheets at 295 K, with their orbits in a magnetic field, in our DFT code (20 atoms): 195 s on 16 vCPUs (Intel Xeon).", "r²SCAN with spin–orbit coupling Fermi sheets at 295 K, with their orbits in a magnetic field, in our DFT code, in which at least one calculation stopped for want of memory: 735 s on 16 vCPUs (AMD EPYC).", "r²SCAN with spin–orbit coupling Fermi sheets at 295 K, with their orbits in a magnetic field, in our DFT code (20 atoms): 355 s on 16 vCPUs (AMD EPYC 9755).", "r²SCAN Fermi sheets at 295 K, for the sum over their triangles, in our DFT code (20 atoms): 1,243 s on 16 vCPUs (Intel Xeon).", "PBEsol Fermi sheets at 295 K, for the sum over their triangles, in our DFT code (20 atoms): 397 s on 16 vCPUs (AMD EPYC).", "LAK Fermi sheets at 295 K, for the sum over their triangles, in our DFT code (20 atoms): 445 s on 16 vCPUs (AMD EPYC).", "HSE06 Fermi sheets at 295 K, for the sum over their triangles, in our DFT code (20 atoms): 3,406 s on 16 vCPUs (Intel Xeon).", "r²SCAN with spin–orbit coupling Fermi sheets at 295 K, for the sum over their triangles, in our DFT code, in which at least one calculation stopped for want of memory: 239 s on 16 vCPUs (AMD EPYC).", "r²SCAN with spin–orbit coupling Fermi sheets at 295 K, for the sum over their triangles, in our DFT code (20 atoms): 1,548 s on 32 vCPUs (AMD EPYC)."]}